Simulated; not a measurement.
{"material": "Cu(111) on RhSi(110) (FeSi structure)", "family": "metal films on silicides and a germanide", "design": {"metal": "Cu(111)", "substrate": "RhSi(110)"}, "interface": "Cu(111) on RhSi(110) (FeSi structure)", "metal_structure": "fcc", "model": "A clean film on a clean face, at 0 K. It is strained to a common cell with at least six of its atoms to a layer, and never to a smaller one or a multiple of that, even where the two lattices match, so it usually meets the face at many different sites. The work of adhesion is the work to part them, or twice the metal's surface energy if that is less. The contact angle follows from it by the Young–Dupré equation.", "method": "r²SCAN+rVV10 with PAW at 450 eV, in the DFT code. The learned potential PET-MAD searched for the face's reconstruction and the film's placing, and DFT relaxed the lowest that it found, with the ceramic's lower half held and the film's outer layers rigid. There is no dipole correction. Each material's crystal and surface energy, and an insulator's band edges, were calculated once beforehand, and aren't among this design's timed runs.", "check_against_measurements": {"summary": "No measurement of wetting was found for these crystals, so the values are unchecked. On insulating oxides and halides, the same method's changes were 0.73 J/m² off, against 0.84 for predicting none.", "properties": {}}, "work_of_adhesion_J_per_m2": 3.06, "work_to_part_J_per_m2": 3.06, "work_to_part_before_sides_relax_J_per_m2": 3.33, "work_to_part_by_PET_MAD_J_per_m2": 2.56, "given_back_as_sides_relax_J_per_m2": {"film": 0.18, "ceramic": 0.09}, "contact_angle_degrees": 49, "metal_surface_energy_J_per_m2": 1.85, "ceramic_surface_energy_mean_of_both_faces_J_per_m2": 1.93, "first_layer_above_highest_ceramic_atom_angstrom": 1.65, "first_layer_to_nearest_ceramic_atom": {"Cu–Si": {"least_angstrom": 2.21, "mean_angstrom": 2.42, "film_atoms": 17, "film_atoms_near_the_least": 15, "near_means_within_angstrom": 0.35}, "Cu–Rh": {"least_angstrom": 2.55, "mean_angstrom": 2.79, "film_atoms": 17, "film_atoms_near_the_least": 14, "near_means_within_angstrom": 0.35}}, "in_the_top_angstrom_of_a_cell_of_the_bare_face": "2 Si and 1 Rh", "area_angstrom2": 92.6, "film_principal_strains": [0.0137, -0.0211], "angle_as_laid_between_film_shortest_in_plane_bond_and_face_shortest_repeat_degrees": 8.9, "k_mesh": [4, 2, 1], "crystals": ["RhSi is indexed in P213, with a = 4.672 Å, as DFT relaxed it. It started from the Materials Project's entry mp-1483, which PET-MAD relaxed first."], "structure_relaxed_by_PET_MAD": {"cell_angstrom": [[-6.608, 0.0, 0.0], [0.0, -14.017, 0.0], [0.0, 0.0, 28.064]], "elements": ["Si", "Si", "Si", "Si", "Si", "Si", "Rh", "Rh", "Rh", "Rh", "Rh", "Rh", "Rh", "Rh", "Rh", "Si", "Si", "Si", "Rh", "Rh", "Rh", "Si", "Si", "Si", "Si", "Si", "Si", "Si", "Si", "Si", "Rh", "Rh", "Rh", "Rh", "Rh", "Rh", "Rh", "Rh", "Rh", "Si", "Si", "Si", "Rh", "Rh", "Rh", "Si", "Si", "Si", "Si", "Si", "Si", "Si", "Si", "Si", "Rh", "Rh", "Rh", "Rh", "Rh", "Rh", "Rh", "Rh", "Rh", "Si", "Si", "Si", "Rh", "Rh", "Rh", "Si", "Si", "Si", "Cu", "Cu", "Cu", "Cu", "Cu", "Cu", "Cu", "Cu", "Cu", "Cu", "Cu", "Cu", "Cu", "Cu", "Cu", "Cu", "Cu", "Cu", "Cu", "Cu", "Cu", "Cu", "Cu", "Cu", "Cu", "Cu", "Cu", "Cu", "Cu", "Cu", "Cu", "Cu", "Cu", "Cu", "Cu", "Cu", "Cu", "Cu", "Cu", "Cu", "Cu", "Cu", "Cu", "Cu", "Cu", "Cu", "Cu", "Cu", "Cu", "Cu", "Cu", "Cu", "Cu", "Cu", "Cu", "Cu", "Cu", "Cu", "Cu", "Cu", "Cu", "Cu", "Cu", "Cu", "Cu", "Cu", "Cu", "Cu"], "positions_angstrom": [[-1.767, -6.336, 5.5], [-1.767, -1.664, 5.5], [-1.767, -11.009, 5.5], [-4.385, -5.357, 6.058], [-4.385, -0.684, 6.058], [-4.385, -10.029, 6.058], [-2.353, -8.683, 6.05], [-2.353, -4.011, 6.05], [-2.353, -13.355, 6.05], [-4.891, -7.642, 6.742], [-4.891, -2.969, 6.742], [-4.891, -12.314, 6.742], [-0.014, -5.39, 6.918], [-0.014, -0.717, 6.918], [-0.014, -10.062, 6.918], [-0.556, -7.778, 7.457], [-0.556, -3.106, 7.457], [-0.556, -12.451, 7.457], [-2.608, -6.316, 7.741], [-2.608, -1.643, 7.741], [-2.608, -10.988, 7.741], [-3.304, -8.626, 8.247], [-3.304, -3.954, 8.247], [-3.304, -13.298, 8.247], [-4.988, -6.289, 8.676], [-4.988, -1.616, 8.676], [-4.988, -10.961, 8.676], [-1.038, -5.423, 9.295], [-1.038, -0.751, 9.295], [-1.038, -10.096, 9.295], [-5.649, -8.705, 9.315], [-5.649, -4.033, 9.315], [-5.649, -13.378, 9.315], [-1.652, -7.722, 9.936], [-1.652, -3.05, 9.936], [-1.652, -12.395, 9.936], [-3.324, -5.4, 10.314], [-3.328, -0.727, 10.312], [-3.324, -10.071, 10.319], [-3.913, -7.768, 10.931], [-3.918, -3.105, 10.936], [-3.922, -12.438, 10.924], [-5.942, -6.343, 10.981], [-5.942, -1.687, 10.975], [-5.945, -11.024, 10.967], [-6.583, -8.646, 11.584], [-6.579, -3.977, 11.606], [-6.595, -13.312, 11.583], [-1.622, -6.273, 11.994], [-1.632, -1.591, 11.964], [-1.642, -10.952, 12.0], [-4.403, -5.444, 12.734], [-4.432, -0.778, 12.692], [-4.406, -10.133, 12.707], [-2.309, -8.648, 12.531], [-2.303, -3.982, 12.514], [-2.328, -13.306, 12.508], [-4.967, -7.742, 13.301], [-4.968, -3.072, 13.347], [-4.998, -12.412, 13.322], [-0.019, -5.332, 13.674], [-0.052, -0.658, 13.631], [-0.039, -10.02, 13.627], [-0.562, -7.739, 14.235], [-0.585, -3.015, 14.303], [-0.599, -12.398, 14.282], [-2.625, -6.353, 14.198], [-2.646, -1.665, 14.131], [-2.656, -11.05, 14.21], [-3.307, -8.716, 14.656], [-3.221, -4.02, 14.653], [-3.338, -13.433, 14.624], [-2.052, -2.618, 16.441], [-6.357, -1.716, 16.251], [-3.986, -0.877, 16.396], [-2.464, -5.069, 16.536], [-6.731, -4.224, 16.305], [-4.47, -3.297, 16.409], [-2.886, -7.487, 16.551], [-0.556, -6.634, 16.298], [-4.792, -5.811, 16.119], [-3.285, -9.97, 16.551], [-0.967, -9.169, 16.185], [-5.26, -8.29, 16.11], [-3.645, -12.349, 16.542], [-1.292, -11.625, 16.416], [-5.605, -10.784, 16.194], [-1.623, -14.114, 16.229], [-5.9, -13.276, 16.122], [-3.514, -2.228, 18.469], [-1.173, -1.392, 18.428], [-5.454, -0.552, 18.37], [-3.932, -4.697, 18.452], [-1.552, -3.882, 18.488], [-5.866, -3.024, 18.422], [-4.34, -7.153, 18.429], [-1.937, -6.36, 18.516], [-6.223, -5.526, 18.369], [-4.725, -9.613, 18.427], [-2.331, -8.829, 18.502], [-6.632, -8.001, 18.343], [-5.104, -12.086, 18.426], [-2.713, -11.296, 18.525], [-0.402, -10.455, 18.401], [-3.102, -13.779, 18.467], [-0.772, -12.968, 18.402], [-4.926, -1.903, 20.508], [-2.594, -1.079, 20.508], [-0.262, -0.254, 20.508], [-5.315, -4.377, 20.508], [-2.983, -3.552, 20.508], [-0.65, -2.728, 20.508], [-5.704, -6.851, 20.508], [-3.371, -6.026, 20.508], [-1.039, -5.202, 20.508], [-6.092, -9.324, 20.508], [-3.76, -8.5, 20.508], [-1.428, -7.675, 20.508], [-6.481, -11.798, 20.508], [-4.149, -10.973, 20.508], [-1.816, -10.149, 20.508], [-4.537, -13.447, 20.508], [-2.205, -12.622, 20.508], [-2.076, -2.453, 22.564], [-6.351, -1.628, 22.564], [-4.019, -0.804, 22.564], [-2.464, -4.927, 22.564], [-6.74, -4.102, 22.564], [-4.408, -3.278, 22.564], [-2.853, -7.4, 22.564], [-0.521, -6.576, 22.564], [-4.797, -5.751, 22.564], [-3.242, -9.874, 22.564], [-0.91, -9.05, 22.564], [-5.185, -8.225, 22.564], [-3.63, -12.348, 22.564], [-1.298, -11.523, 22.564], [-5.574, -10.699, 22.564], [-1.687, -13.997, 22.564], [-5.963, -13.172, 22.564]]}, "structure_relaxed_by_DFT": {"cell_angstrom": [[-6.608, 0.0, 0.0], [0.0, -14.017, 0.0], [0.0, 0.0, 28.064]], "elements": ["Si", "Si", "Si", "Si", "Si", "Si", "Rh", "Rh", "Rh", "Rh", "Rh", "Rh", "Rh", "Rh", "Rh", "Si", "Si", "Si", "Rh", "Rh", "Rh", "Si", "Si", "Si", "Si", "Si", "Si", "Si", "Si", "Si", "Rh", "Rh", "Rh", "Rh", "Rh", "Rh", "Rh", "Rh", "Rh", "Si", "Si", "Si", "Rh", "Rh", "Rh", "Si", "Si", "Si", "Si", "Si", "Si", "Si", "Si", "Si", "Rh", "Rh", "Rh", "Rh", "Rh", "Rh", "Rh", "Rh", "Rh", "Si", "Si", "Si", "Rh", "Rh", "Rh", "Si", "Si", "Si", "Cu", "Cu", "Cu", "Cu", "Cu", "Cu", "Cu", "Cu", "Cu", "Cu", "Cu", "Cu", "Cu", "Cu", "Cu", "Cu", "Cu", "Cu", "Cu", "Cu", "Cu", "Cu", "Cu", "Cu", "Cu", "Cu", "Cu", "Cu", "Cu", "Cu", "Cu", "Cu", "Cu", "Cu", "Cu", "Cu", "Cu", "Cu", "Cu", "Cu", "Cu", "Cu", "Cu", "Cu", "Cu", "Cu", "Cu", "Cu", "Cu", "Cu", "Cu", "Cu", "Cu", "Cu", "Cu", "Cu", "Cu", "Cu", "Cu", "Cu", "Cu", "Cu", "Cu", "Cu", "Cu", "Cu", "Cu", "Cu"], "positions_angstrom": [[-1.767, -6.336, 5.5], [-1.767, -1.664, 5.5], [-1.767, -11.009, 5.5], [-4.385, -5.357, 6.058], [-4.385, -0.684, 6.058], [-4.385, -10.029, 6.058], [-2.353, -8.683, 6.05], [-2.353, -4.011, 6.05], [-2.353, -13.355, 6.05], [-4.891, -7.642, 6.742], [-4.891, -2.969, 6.742], [-4.891, -12.314, 6.742], [-0.014, -5.39, 6.918], [-0.014, -0.717, 6.918], [-0.014, -10.062, 6.918], [-0.556, -7.778, 7.457], [-0.556, -3.106, 7.457], [-0.556, -12.451, 7.457], [-2.608, -6.316, 7.741], [-2.608, -1.643, 7.741], [-2.608, -10.988, 7.741], [-3.304, -8.626, 8.247], [-3.304, -3.954, 8.247], [-3.304, -13.298, 8.247], [-4.988, -6.289, 8.676], [-4.988, -1.616, 8.676], [-4.988, -10.961, 8.676], [-1.038, -5.423, 9.295], [-1.038, -0.751, 9.295], [-1.038, -10.096, 9.295], [-5.649, -8.705, 9.315], [-5.649, -4.033, 9.315], [-5.649, -13.378, 9.315], [-1.652, -7.722, 9.936], [-1.652, -3.05, 9.936], [-1.652, -12.395, 9.936], [-3.319, -5.399, 10.328], [-3.325, -0.729, 10.321], [-3.321, -10.075, 10.328], [-3.908, -7.772, 10.928], [-3.913, -3.104, 10.943], [-3.922, -12.439, 10.922], [-5.935, -6.35, 10.959], [-5.947, -1.685, 10.952], [-5.951, -11.015, 10.951], [-6.581, -8.653, 11.574], [-6.569, -3.987, 11.59], [-6.594, -13.316, 11.572], [-1.605, -6.282, 11.982], [-1.62, -1.597, 11.956], [-1.634, -10.957, 11.99], [-4.384, -5.45, 12.696], [-4.416, -0.786, 12.654], [-4.395, -10.134, 12.676], [-2.289, -8.649, 12.519], [-2.268, -3.982, 12.51], [-2.309, -13.311, 12.502], [-4.959, -7.75, 13.273], [-4.943, -3.081, 13.294], [-4.993, -12.419, 13.271], [0.003, -5.335, 13.649], [-0.037, -0.669, 13.608], [-0.03, -10.017, 13.621], [-0.542, -7.736, 14.21], [-0.558, -3.029, 14.261], [-0.589, -12.408, 14.249], [-2.623, -6.362, 14.176], [-2.64, -1.669, 14.125], [-2.658, -11.06, 14.194], [-3.302, -8.726, 14.633], [-3.216, -4.035, 14.633], [-3.364, -13.445, 14.603], [-2.046, -2.624, 16.416], [-6.35, -1.717, 16.192], [-3.971, -0.886, 16.362], [-2.471, -5.082, 16.494], [-6.728, -4.232, 16.249], [-4.47, -3.29, 16.359], [-2.878, -7.495, 16.511], [-0.559, -6.642, 16.267], [-4.797, -5.802, 15.984], [-3.259, -9.983, 16.509], [-0.944, -9.184, 16.128], [-5.244, -8.284, 16.078], [-3.618, -12.35, 16.503], [-1.251, -11.626, 16.378], [-5.566, -10.782, 16.098], [-1.603, -14.117, 16.155], [-5.87, -13.278, 16.07], [-3.503, -2.228, 18.415], [-1.165, -1.388, 18.369], [-5.445, -0.552, 18.312], [-3.924, -4.693, 18.394], [-1.538, -3.887, 18.428], [-5.856, -3.016, 18.36], [-4.331, -7.145, 18.361], [-1.929, -6.36, 18.458], [-6.211, -5.523, 18.305], [-4.703, -9.61, 18.366], [-2.308, -8.83, 18.444], [-6.615, -7.999, 18.299], [-5.095, -12.08, 18.356], [-2.695, -11.297, 18.467], [-0.38, -10.451, 18.344], [-3.084, -13.779, 18.41], [-0.761, -12.969, 18.342], [-4.934, -1.906, 20.437], [-2.602, -1.082, 20.437], [-0.269, -0.257, 20.437], [-5.322, -4.38, 20.437], [-2.99, -3.556, 20.437], [-0.658, -2.731, 20.437], [-5.711, -6.854, 20.437], [-3.379, -6.029, 20.437], [-1.047, -5.205, 20.437], [-6.1, -9.327, 20.437], [-3.768, -8.503, 20.437], [-1.435, -7.678, 20.437], [-6.488, -11.801, 20.437], [-4.156, -10.976, 20.437], [-1.824, -10.152, 20.437], [-4.545, -13.45, 20.437], [-2.213, -12.626, 20.437], [-2.083, -2.456, 22.493], [-6.359, -1.632, 22.493], [-4.027, -0.807, 22.493], [-2.472, -4.93, 22.493], [-6.748, -4.105, 22.493], [-4.416, -3.281, 22.493], [-2.861, -7.403, 22.493], [-0.528, -6.579, 22.493], [-4.804, -5.754, 22.493], [-3.249, -9.877, 22.493], [-0.917, -9.052, 22.493], [-5.193, -8.228, 22.493], [-3.638, -12.351, 22.493], [-1.306, -11.526, 22.493], [-5.582, -10.702, 22.493], [-1.695, -14.0, 22.493], [-5.97, -13.175, 22.493]]}, "run_times": ["search of a film's placings with PET-MAD (140 atoms): 86 s on 16 vCPUs (AMD EPYC).", "r²SCAN+rVV10 relaxation of a slab, 5 runs (68 to 140 atoms): 89 to 579 s each on 16 vCPUs (AMD EPYC, Intel Xeon)."]}